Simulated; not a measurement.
{"formula": "FeGaF6", "space_group": "R-3", "property": "surface energy and band edges", "of": {"face": "(1 1 -2 0)", "termination": "2 F, with F at 0.38 Å beneath it as cut"}, "method": {"name": "r²SCAN+U (U = 2.5 eV on Fe) on a slab, with HSE06 for the band edges that are marked so", "program": "dft", "known_error": "Magnets with a gap are untested, and on ten faces of other crystals ionisation energies were on average 0.8 eV too low in r²SCAN and 0.4 eV off in HSE06, and up to 1.7 and 1.1 too low. No slab in those tests had a U."}, "notes": ["The slab was started in the crystal's magnetic order, and no other was tried at the face.", "The band edges are the crystal's own, and leave out the face's states in the gap.", "The moments are sizes, for each element's outermost atoms, however deep those lie. Each is within a sphere whose radius is about 0.4 of its atom's shortest bond, so a change in that bond at the face changes the value by that alone.", "The cut breaks 5.2 Fe–F (1.94 Å) and 5.2 Ga–F (1.89 Å) bonds per nm², for the two new faces together.", "With a U, the d or f electrons at a face may have several states, and no other was sought.", "The slab is bare and stoichiometric. A learned potential (PET-OMat) chose its cut and starting positions, from which r²SCAN+U relaxed it, with its middle held. A reconstruction may have been missed.", "The remaining notes are on the crystal's structure and ground state.", "In our tests on five chlorides and bromides, the gap in r²SCAN with a U was up to 1.5 eV too narrow. We have tested no fluoride, whose gap may be several eV too narrow.", "r²SCAN+U can choose the wrong magnetic order, or give one to a crystal that really has none."], "caution": "Some of these results are doubtful; see the notes after them.", "structure": {"cell": {"a": 5.016, "c": 13.287}, "sites": [["Fe", "3a", 0, 0, 0], ["Ga", "3b", 0, 0, 0.5], ["F", "18f", 0.005, 0.3865, 0.2489]], "relaxed_in": "r²SCAN+U (U = 2.5 eV on Fe)", "starting_structure": "a calculated one from the Alexandria database", "slab": {"atoms": 64, "thickness_A": 20.1, "surface_cell": {"a": 5.29, "b": 7.29, "gamma": 85.8}}}, "values": {"surface_energy_J_per_m2": 0.8, "ionisation_energy_eV": 11.31, "electron_affinity_eV": 7.38, "ionisation_energy_hse06_eV": 12.32, "electron_affinity_hse06_eV": 7.08, "gap_at_face_eV": 2.77, "filled_surface_states_above_valence_top_eV": 1.16, "tensile_surface_stress_averaged_over_directions_N_per_m": -0.2, "outer_atoms_move_out_from_slab_middle_A": {"F": {"least": 0.28, "greatest": 0.43}}, "moment_within_spheres_of_topmost_atoms_μB": {"Fe": 3.84}, "their_moment_within_spheres_in_the_crystal_μB": {"Fe": 4.12}}, "ground_state": {"method": "r²SCAN+U", "program": "dft", "energy_above_hull_meV_per_atom": 7, "magnetic_order": "antiferromagnetic"}, "notes_on_the_results": {"notes": ["Relaxing moves F atoms by up to 1.0 Å, so the values are of a face that has rearranged, and may no longer end as it was cut."]}, "run_times": {"this_property": ["The learned potential PET-OMat, first guess at the structure, which DFT may not use (16 atoms): 9 s on 4 vCPUs (Intel Xeon).", "The learned potential PET-OMat, screening and relaxations of candidate slabs, 4 runs: from 62 s (at most 96 atoms, 1 face) to 11 min (at most 96 atoms, 12 faces) on 16 vCPUs, summing to 20 min.", "r²SCAN+U relaxation in a fixed cell, 6 runs (spin-polarised, cell with vacuum): from 29 s (32 atoms, 12 k-points, 7 steps) to 88 s (64 atoms, 12 k-points, 5 steps) on 16 vCPUs (AMD EPYC), summing to 5.7 min.", "r²SCAN+U single point, 12 runs (spin-polarised): from 6 s (16 atoms, 60 k-points) to 45 s (48 atoms, 12 k-points, cell with vacuum) on 16 vCPUs (AMD EPYC), summing to 4.5 min.", "r²SCAN+U single point with band energies, 3 runs (spin-polarised, cell with vacuum): from 74 s (48 atoms, 16 k-points, bands at 38 k-points) to 1.9 min (64 atoms, 12 k-points, bands at 29 k-points) on 16 vCPUs (AMD EPYC), summing to 4.5 min.", "r²SCAN+U single point with band energies, 2 runs (16 atoms, bands at 1 k-point, spin-polarised): 11 s (24 k-points) and 14 s (32 k-points) on 4 vCPUs (Intel Xeon).", "HSE06 single point with band energies (16 atoms, 24 k-points, bands at 2 k-points, spin-polarised): 25 s on 16 vCPUs (AMD EPYC).", "HSE06 single point, 3 runs (spin-polarised, cell with vacuum): from 73 s (32 atoms, 9 k-points) to 2.1 min (48 atoms, 6 k-points) on 16 vCPUs (AMD EPYC), summing to 4.7 min.", "Together these used 11 vCPU-hours.", "These runs were for 3 cuts of its faces together."]}}